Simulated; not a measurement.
{"step": "Ta(CH3)Cl2* → Ta(CH3)Cl* + Cl*", "face": "ε-TaN(10-11)", "about": "Part of a network of reactions for the thermal atomic layer deposition of TaN on itself. The slab was cut from the crystal at rev-vdW-DF2's lattice (a = 5.210, c = 2.913 Å), and is 9.2 Å thick, with its lowest 58% of atoms held and N outermost. In rev-vdW-DF2 it had the lowest surface energy of 12 endings with the film's own formula, of 4 low-index faces that aren't polar, each in its smallest cell. In rev-vdW-DF2's tests of this slab with Cl, CO and an adatom, a finer k-mesh than the energies' moved an energy of adsorption by up to 0.02 eV (0.7%), a wider cell (where the site was the same) by 0.006 eV (0.3%), and more held layers by 0.03 eV (1.1%), where the percentages are of those energies' mean size. Vibrations are taken on a rigid slab, so by the reduced mass the stretch of a bond to one of its N, other than H's, can be a quarter or more too low. The film is taken to be this form of the crystal, though it may grow in another, or be amorphous.", "method": "Plane-wave PAW DFT in our DFT code. rev-vdW-DF2 made the structures and vibrations, from starts that learned potentials proposed, and r²SCAN+rVV10, optB88-vdW and RPBE are single points on those structures. optB88-vdW is close kin to rev-vdW-DF2, so their agreement shows little, and RPBE has no dispersion, so it binds large fragments too weakly. A star marks what is adsorbed. Each fragment is alone in its cell on a clean face, where a film that grows is crowded and rough. Energies are electronic, with no zero-point energy unless they say so. The slab is Ta48N48, with its lowest 56 atoms held, in a cell of 1.12 nm² by 25 Å, with a dipole correction. Its k-mesh is 2×2 shifted for structures and 3×3 shifted for energies, which are extrapolated from a Gaussian smearing of 0.2 eV. Each energy had a search for lower electronic states. rev-vdW-DF2's also tested for a magnet, and the other methods have spin only where it found one. Wavenumbers are with the slab held still, so by the reduced mass the stretch of a bond to one of its atoms is too low, by up to about half where that atom is much the lighter. Reactants and products are each at their lowest found, and apart, from runs that aren't among those timed here. Atoms count as bonded within 1.22 times the sum of their covalent radii plus 0.1 Å, and hollows of different stacking aren't told apart.", "search": "The learned potential PET-MAD began 18 scans and 40 guesses with the bonds half made, and refined the lowest, which it also tried at 24 other places. Another learned potential climbed from 32 copies of the lowest tops. DFT tried 3 of the lowest paths, and a lower one may exist. Moves between sites and conformers are taken to be faster than the step. One calculator jumped between all these structures, which is the likely cause of any warning on its trajectory's energy.", "known_errors": ["Against 15 barriers of small molecules on Ru, Rh, Ir and NiAl, derived from measurements (three are those of functionals that match molecular beams, one of them RPBE), the mean absolute error was 0.41 eV (46% of the mean size) in rev-vdW-DF2, 0.50 (55%) in r²SCAN+rVV10, 0.35 (39%) in optB88-vdW and 0.16 (18%) in RPBE. On average rev-vdW-DF2 put the 7 from the gas 0.56 eV (77%) too low, the 5 splittings on the surface 0.29 eV (31%) too low and the 3 recombinations 0.28 eV (22%) too high. In rev-vdW-DF2, 29 differences between them of over 0.2 eV (0.87 on average) were 58% off, and 86% had the right sign. So rev-vdW-DF2 missed our pass mark (0.2 eV and 25%, with differences under 50% off and 85% right in sign). RPBE met it. Trends between faces are barely tested. No measured case had a halogen, a precursor or a large ligand, or was on Mo or a silicide.", "In all 26 whole reactions that were checked against tabulated enthalpies (of metal halides, carbonyls and RuO₄), all four methods put the way from the gaseous precursor to the film too far uphill, by a mean 1.6 to 1.9 eV a molecule (47% to 57% of the mean size). Their spread doesn't show this error, and how it's shared among the steps is unknown.", "A random 162 steps were searched again on PET-MAD alone, about three times as hard and from another seed. In rev-vdW-DF2 its top was over 0.1 eV lower (about 14% of a typical barrier) in 24, and that much higher in 11. Only 10 of the lower ones were converged saddles that lead to the products, and those were at most 0.5 eV lower.", "As a test of the program alone, VASP made r²SCAN+rVV10 single points on the same structures for 1099 steps of smaller fragments without spin. Its barriers differed from our DFT code's by a mean 0.004 eV (0.6% of their mean size), and by at most 0.03."], "outcome": "The top is a saddle that was converged on DFT's forces, with a negative curvature along its mode. DFT relaxations from its two sides gave the structures before and after it. Those could stop at 0.05 eV/Å, so either may be a shelf and no true minimum.", "top_above_the_reactants_eV": {"rev-vdW-DF2": 0.18, "r²SCAN+rVV10": 0.26, "optB88-vdW": 0.22, "RPBE": 0.29, "range": "0.11 eV, 46% of their mean size (0.08 eV without RPBE)"}, "reaction_energy_eV": {"rev-vdW-DF2": -0.55, "r²SCAN+rVV10": -0.51, "optB88-vdW": -0.51, "RPBE": -0.56, "range": "0.05 eV, 9% of their mean size (0.04 eV without RPBE)", "signs": "agree"}, "rates": {"about": "By transition-state theory, at kT/h over the highest in free energy of the top and the two sides, with no tunnelling, diffusion or count of equivalent paths. Where two fragments meet, a constant is per site, and is to be multiplied by both coverages. The adsorbate's atoms vibrate harmonically on a rigid slab, with imaginary modes and those under 50 cm⁻¹ raised to that, which understates the entropy of what is loosely bound.", "°C": [200, 300, 400], "forward": {"rev-vdW-DF2_zero_point_change_to_the_top_eV": 0.02, "rev-vdW-DF2_prefactor_over_the_top_at_300_°C_per_s": "1.2e+12", "log10_rate_constant_per_s": {"rev-vdW-DF2": [9.9, 10.3, 10.6], "r²SCAN+rVV10": [9.1, 9.6, 10.0], "optB88-vdW": [9.5, 9.9, 10.3], "RPBE": [8.8, 9.4, 9.8], "range": [1.1, 0.9, 0.8], "range_without_RPBE": [0.8, 0.7, 0.6]}}, "backward": {"rev-vdW-DF2_zero_point_change_to_the_top_eV": 0.0, "rev-vdW-DF2_prefactor_over_the_top_at_300_°C_per_s": "1.7e+12", "log10_rate_constant_per_s": {"rev-vdW-DF2": [4.5, 5.8, 6.8], "r²SCAN+rVV10": [4.0, 5.5, 6.5], "optB88-vdW": [4.5, 5.8, 6.8], "RPBE": [3.2, 4.8, 5.9], "range": [1.3, 1.0, 0.9], "range_without_RPBE": [0.5, 0.3, 0.3]}}}, "in_rev-vdW-DF2": {"apart": {"Ta(CH3)Cl2*": "Ta to 1 N and 3 Ta; C to 1 Ta; H to 1 Ta; Cl to 1 Ta", "Ta(CH3)Cl*": "Ta to 2 N and 4 Ta; C to 1 Ta; H to 1 Ta", "Cl*": "Cl to 2 Ta"}, "along_the_path": {"before": {"eV_against_the_top_on_the_structures_mesh": -0.07, "parting_Ta1–Cl7_Å": 2.77, "bonded": "Ta to 2 N and 3 Ta; C to 1 Ta; H to 1 Ta; Cl to 2 Ta"}, "top": {"eV_against_the_top_on_the_structures_mesh": 0.0, "parting_Ta1–Cl7_Å": 3.21, "bonded": "Ta to 2 N and 4 Ta; C to 1 Ta; H to 1 Ta; Cl to 2 Ta"}, "after": {"eV_against_the_top_on_the_structures_mesh": -0.57, "parting_Ta1–Cl7_Å": 4.12, "bonded": "Ta to 2 N and 4 Ta; C to 1 Ta; H to 1 Ta; Cl to 2 Ta"}}, "at_the_top": {"bonds_to_the_slab_Å": {"Ta1–N(s)": [2.0, 2.11], "Ta1–Ta(s)": [2.91, 2.94, 2.99, 3.62], "C2–Ta(s)": [2.37], "H5–Ta(s)": [2.14], "Cl7–Ta(s)": [2.47, 2.89]}, "own_bonds_Å": {"Ta1–C2": 2.27, "C2–H3": 1.1, "C2–H4": 1.1, "C2–H5": 1.13, "Ta1–Cl6": 2.35}, "bader_charge_e": -0.11, "bader_charges_e": {"Ta1": 1.66, "C2": -0.58, "H3": 0.05, "H4": 0.04, "H5": -0.01, "Cl6": -0.61, "Cl7": -0.65}, "work_function_eV": {"clean": 4.28, "with_it": 4.7}, "d_band_centre_of_the_bonded_atoms_when_clean_eV": 0.92, "largest_move_of_a_slab_atom_Å": 0.16, "wavenumbers_cm-1": "74i 45 78 108 115 126 150 161 256 286 339 428 438 547 682 1235 1302 1400 2651 2930 2989", "structure_Å": "Ta1 0.00 0.00 1.09; C2 2.14 -0.13 1.83; H3 1.89 -1.01 2.46; H4 2.38 0.72 2.49; H5 3.11 -0.50 1.39; Cl6 -0.63 -0.07 3.36; Cl7 -2.92 1.31 1.19; Ta(s) -1.72 0.39 -1.26; Ta(s) 0.23 3.03 -0.86; Ta(s) 0.27 -2.25 -0.86; N(s) 0.33 0.97 -0.75; Ta(s) 2.43 0.30 -0.48; N(s) -1.28 -1.22 0.16; Ta(s) -2.98 3.09 -0.53"}}, "run_times": ["a search for a fragment's poses with the learned potential PET-MAD (103 atoms): 729 s on 16 vCPUs (AMD EPYC).", "a search for a step's saddles with the learned potential PET-MAD (103 atoms): 464 s on 16 vCPUs (AMD EPYC).", "rev-vdW-DF2 search for a saddle and its ends in our DFT code, with the learned potential PET-MAD choosing the steps (103 atoms): 3,013 s on 16 vCPUs (Intel Xeon).", "rev-vdW-DF2 relaxation of a slab in our DFT code (96 atoms): 72 s on 16 vCPUs (AMD EPYC).", "rev-vdW-DF2 single point on a slab in our DFT code, with a search for lower electronic states, 3 runs (96 to 103 atoms): 51 to 1,028 s each on 16 vCPUs (AMD EPYC, Intel Xeon).", "r²SCAN+rVV10 single point on a slab in our DFT code, with a search for lower electronic states, 2 runs (96 to 103 atoms): 407 to 514 s each on 16 vCPUs (AMD EPYC, Intel Xeon).", "optB88-vdW single point on a slab in our DFT code, with a search for lower electronic states, 2 runs (96 to 103 atoms): 78 to 119 s each on 16 vCPUs (AMD EPYC, Intel Xeon).", "RPBE single point on a slab in our DFT code, with a search for lower electronic states, 2 runs (96 to 103 atoms): 105 to 153 s each on 16 vCPUs (AMD EPYC, Intel Xeon).", "searches for saddles and their ends with a learned potential, and not DFT (103 atoms): 17 s on one shared H100.", "rev-vdW-DF2 force constants of an adsorbate by finite differences in our DFT code, 2 runs (103 atoms): 673 to 894 s each on 16 vCPUs (AMD EPYC, Intel Xeon)."]}